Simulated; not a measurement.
{"formula": "BaSrLa4O8", "space_group": "Pmc2_1", "property": "relaxed structure and formation energy", "method": {"name": "r²SCAN", "program": "dft", "known_error": "On oxides and halides in our tests, it missed measured formation enthalpies by 0.07 eV per atom and volumes by 1% on average. Its competing phases and elements may have used any of our builds. Put on one zero, their energies agreed within 0.13 meV per atom in nine of ten, but about one magnetic run in fifty ended in another state."}, "notes": ["The hull is built from a list of measured and predicted phases of these elements, in the same method. Most of those were relaxed by a learned potential and then loosely by DFT, which in a few left the potential's cell as it was.", "A label such as La1 counts that element's sites, in the structure's order.", "Our list of phases has no other structure of this formula, so none was compared.", "The relaxed crystal is itself among the listed phases, one from the Materials Project.", "The gap in r²SCAN is typically 20 to 30% too narrow, by our tests."], "structure": {"cell": {"a": 3.682, "b": 12.529, "c": 10.516}, "sites": [["Ba", "2a", 0, 0.1042, 0], ["Sr", "2b", 0.5, 0.3924, 0.4954], ["La", "2a", 0, 0.146, 0.3376], ["La", "2a", 0, 0.368, 0.8121], ["La", "2b", 0.5, 0.1331, 0.674], ["La", "2b", 0.5, 0.366, 0.1543], ["O", "2a", 0, 0.0294, 0.7373], ["O", "2a", 0, 0.2623, 0.6017], ["O", "2a", 0, 0.3404, 0.3142], ["O", "2a", 0, 0.4395, 0.0216], ["O", "2b", 0.5, 0.0677, 0.4621], ["O", "2b", 0.5, 0.177, 0.1829], ["O", "2b", 0.5, 0.2376, 0.8757], ["O", "2b", 0.5, 0.4556, 0.7273]], "relaxed_in": "r²SCAN", "before_relaxation": {"source": "a calculated one from the Materials Project", "space_group": "Pmc2_1", "cell": {"a": 3.678, "b": 12.609, "c": 10.62}, "sites": [["Ba", "2a", 0, 0.1042, 0], ["Sr", "2b", 0.5, 0.3974, 0.4965], ["La", "2a", 0, 0.1409, 0.3348], ["La", "2a", 0, 0.3678, 0.8201], ["La", "2b", 0.5, 0.1373, 0.6737], ["La", "2b", 0.5, 0.3641, 0.1645], ["O", "2a", 0, 0.0329, 0.7352], ["O", "2a", 0, 0.2707, 0.614], ["O", "2a", 0, 0.331, 0.3214], ["O", "2a", 0, 0.4397, 0.0323], ["O", "2b", 0.5, 0.069, 0.4636], ["O", "2b", 0.5, 0.1754, 0.1825], ["O", "2b", 0.5, 0.2361, 0.8757], ["O", "2b", 0.5, 0.4686, 0.7598]]}}, "values": {"formation_energy_eV_per_atom": -3.432, "energy_above_hull_meV_per_atom": 24, "cohesive_energy_eV_per_atom": 6.45, "band_gap_eV": 3.63, "gap_is_direct": false, "least_direct_gap_eV": 3.73, "density_g_per_cm3": 6.22, "volume_Å3_per_atom": 17.33, "magnetic_order": "none", "dimensions_of_bonding": 3, "is_polar": true, "nearest_neighbours_Å": {"La–O": 2.32, "Sr–O": 2.56, "Ba–O": 2.81}, "neighbours": {"Ba": "8 O at 2.81 to 3.00 Å", "Sr": "8 O (7 at 2.56 to 2.81 and 1 at 3.40 Å)", "La1 and La4": "7 O (6 at 2.36 to 2.51 and 1 at 3.14 to 3.34 Å)", "La2 and La3": "6 O at 2.32 to 2.58 Å [LaO₆ octahedron, uneven bonds, angles 80 to 105°]", "O1": "3 La (2 at 2.35 and 1 at 2.44 Å) and 2 Ba at 2.92 and 3.00 Å", "O2": "4 La (2 at 2.57, 1 at 2.58 and 1 at 3.14 Å) and 2 Sr at 2.70 Å", "O3": "3 La (1 at 2.45 and 2 at 2.51 Å) and 2 Sr at 2.73 Å", "O4": "3 La (1 at 2.38 and 2 at 2.49 Å) and 2 Sr at 2.81 Å", "O5 and O6": "3 La at 2.37 to 2.49 Å and 2 Ba at 2.81 to 2.86 Å", "O7": "4 La (1 at 2.49, 2 at 2.55 and 1 at 3.34 Å) and 2 Ba at 2.81 Å", "O8": "3 La (2 at 2.32 and 1 at 2.36 Å) and 2 Sr at 2.56 and 3.40 Å"}, "shortest_distances_of_other_pairs_Å": {"Sr–La": 3.46, "Ba–La": 3.57, "Ba–Ba": 3.68, "Sr–Sr": 3.68, "La–La": 3.68}, "lowest_mixture_of_other_formulas": [{"formula": "BaLa2O4", "space_group": "Pnma", "share_of_atoms": 0.5, "formation_energy_eV_per_atom": -3.432, "structure_is_from": "the Materials Project"}, {"formula": "La2O3", "space_group": "P-3m1", "share_of_atoms": 0.357, "formation_energy_eV_per_atom": -3.683, "structure_is_from": "the Materials Project"}, {"formula": "SrO", "space_group": "Fm-3m", "share_of_atoms": 0.143, "formation_energy_eV_per_atom": -2.976, "structure_is_from": "the Materials Project"}], "energy_above_that_mixture_meV_per_atom": 24}, "notes_on_the_results": {"notes": ["DFT reaches this structure both by itself and after a learned potential has taken the relaxation's first steps. No distortion of lower symmetry was looked for, except any that an order of spins or orbitals brings, so the crystal may be unstable against one.", "Through its 8 O, Ba shares faces with 2 Ba and 2 La, edges with 7 La, and corners with 2 Ba and 6 La. Through its 8 O, Sr shares faces with 2 Sr and 2 La, edges with 7 La, and corners with 2 Sr and 6 La. Through its 6 to 7 O, each La shares faces with 0 to 2 Ba and 0 to 2 Sr, edges with 0 to 4 Ba, 0 to 4 Sr and 6 La, and corners with 0 to 4 Ba, 0 to 4 Sr and 3 La.", "The formation energy is relative to bcc Ba, fcc Sr (ferromagnetic in r²SCAN, unlike the real metal; the moments lower that metal by about 8 meV per Sr atom), double hcp La and O₂ molecules.", "No moments survive from a start with parallel spins.", "The band gap is indirect, from the zone-boundary point k = (0.5, 0.5, 0) to Γ. The least direct gap lies at Γ. Here k is in the reciprocal axes of the conventional cell."]}, "run_times": {"relaxation_and_ground_state": ["The learned potential PET-MAD, first guess at the structure, which DFT may not use (28 atoms): 14 s on 4 vCPUs (Intel Xeon).", "r²SCAN single point, 3 runs (28 atoms): from 45 s (20 k-points, spin-polarised) to 78 s (90 k-points) on 4 vCPUs (Intel Xeon 6975P-C), summing to 3.3 min.", "r²SCAN relaxation, 2 runs (28 atoms): 44 s (12 k-points, 7 steps) and 1.9 min (20 k-points, 6 steps) on 4 vCPUs.", "r²SCAN single point with band energies, 2 runs (28 atoms, 20 k-points): 93 s (bands at 15 k-points) and 2.2 min (bands at 52 k-points) on 4 vCPUs.", "Together these used 40 vCPU-minutes."]}}